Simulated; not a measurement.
{"formula": "Ra5Se4S", "space_group": "Immm", "property": "relaxed structure and formation energy", "method": {"name": "r²SCAN+rVV10", "program": "dft", "known_error": "On compounds with a large volume per atom in our tests, it missed measured formation enthalpies by 0.06 eV per atom and volumes by 1.7% on average."}, "notes": ["A learned potential took the relaxation's first steps, and DFT finished it. No distortion of lower symmetry was looked for, except any that an order of spins or orbitals brings, so the crystal may be unstable against one.", "The values with spin–orbit coupling rest on a further run, with no atom moved. All the others leave it out.", "The hull is built from a list of measured and predicted phases of these elements, in the same method. Most of those were relaxed by a learned potential and then loosely by DFT, which in a few left the potential's cell as it was.", "A label such as Ra1 counts that element's sites, in the structure's order.", "The formation energy is relative to bcc Ra, trigonal Se and orthorhombic S₈.", "Our list of phases has no other structure of this formula, so none was compared.", "Nearly all the compounds of Ra from which the hull is built are copies of like elements' compounds, so a missing competing phase is likelier than usual.", "Radium has no stable isotope, so this crystal is radioactive.", "The gap in r²SCAN+rVV10 is typically 20 to 30% too narrow, by our tests.", "With spin–orbit coupling a gap in r²SCAN+rVV10 is usually too narrow, so it needn't be nearer the real one than the gap without."], "values": {"formation_energy_eV_per_atom": -2.255, "energy_above_hull_meV_per_atom": 4, "cohesive_energy_eV_per_atom": 4.48, "band_gap_eV": 2.53, "gap_is_direct": false, "least_direct_gap_eV": 2.57, "density_g_per_cm3": 6.35, "volume_Å3_per_atom": 38.65, "magnetic_order": "none", "formation_energy_with_spin_orbit_eV_per_atom": -2.255, "band_gap_with_spin_orbit_eV": 2.36, "least_direct_gap_with_spin_orbit_eV": 2.36, "dimensions_of_bonding": 3, "is_polar": false, "nearest_neighbours_Å": {"Ra–S": 3.32, "Ra–Se": 3.37}, "neighbours": {"Ra1": "4 Se at 3.37 Å and 2 S at 3.38 Å [RaSe₄S₂ octahedron]", "Ra2": "6 Se (2 at 3.38 and 4 at 3.40 Å) [RaSe₆ octahedron]", "Ra3": "2 S at 3.32 Å and 4 Se (2 at 3.38 and 2 at 3.41 Å) [RaS₂Se₄ octahedron]", "Se1": "6 Ra (2 at 3.37, 2 at 3.38 and 2 at 3.40 Å)", "Se2": "6 Ra (2 at 3.38, 2 at 3.40 and 2 at 3.41 Å)", "S": "6 Ra (4 at 3.32 and 2 at 3.38 Å)"}, "lowest_mixture_of_other_formulas": [{"formula": "RaSe", "space_group": "Fm-3m", "share_of_atoms": 0.8, "formation_energy_eV_per_atom": -2.251, "structure_is_by_analogy": true}, {"formula": "RaS", "space_group": "Fm-3m", "share_of_atoms": 0.2, "formation_energy_eV_per_atom": -2.289, "structure_is_by_analogy": true}], "energy_above_that_mixture_meV_per_atom": 4}, "structure": {"cell": {"a": 4.779, "b": 6.766, "c": 23.909}, "sites": [["Ra", "2a", 0, 0, 0], ["Ra", "4i", 0, 0, 0.2007], ["Ra", "4i", 0, 0, 0.4036], ["Se", "4j", 0.5, 0, 0.0997], ["Se", "4j", 0.5, 0, 0.3017], ["S", "2d", 0.5, 0, 0.5]], "relaxed_in": "r²SCAN+rVV10", "before_relaxation": {"source": "a guess, made by putting other elements into another crystal's structure, with its cell estimated from like compounds, by learned potentials and a fit to DFT's volumes", "space_group": "Immm", "cell": {"a": 4.816, "b": 6.819, "c": 24.07}, "sites": [["Ra", "2a", 0, 0, 0], ["Ra", "4i", 0, 0, 0.2005], ["Ra", "4i", 0, 0, 0.4048], ["Se", "4j", 0.5, 0, 0.0996], ["Se", "4j", 0.5, 0, 0.3023], ["S", "2d", 0.5, 0, 0.5]]}}, "notes_on_the_results": {"notes": ["Through their 4 Se and 2 S, Ra1 and Ra3 each share edges with 12 Ra, and corners with 6 Ra (Ra–S/Se–Ra 177 to 180°). Through its 6 Se, Ra2 shares edges with 12 Ra, and corners with 6 Ra (Ra–Se–Ra 178 to 180°).", "The relaxed crystal is itself among the listed phases, one built by analogy with a form of Ba₅Se₄S.", "No moments survive from a start with parallel spins.", "The band gap is indirect, from Γ to the zone-boundary point k = (0.5, 0, 0.5). The least direct gap lies at the zone-boundary point k = (0, 0, 1). Here k is in the reciprocal axes of the conventional cell."]}, "run_times": {"relaxation_and_ground_state": ["The learned potential PET-MAD, first guess at the structure, which DFT may not use (10 atoms): 10 s on 4 vCPUs (AMD EPYC).", "r²SCAN+rVV10 single point, 2 runs (10 atoms): 15 s (15 k-points) and 42 s (25 k-points, spin-polarised) on 4 vCPUs (AMD EPYC).", "r²SCAN+rVV10 relaxation (10 atoms, 25 k-points, 6 steps): 84 s on 4 vCPUs (AMD EPYC).", "r²SCAN+rVV10 relaxation (10 atoms, 96 k-points, 2 steps): 50 s on 16 vCPUs (Intel Xeon).", "r²SCAN+rVV10 single point with band energies (10 atoms, 25 k-points, bands at 59 k-points): 11 s on 16 vCPUs (AMD EPYC).", "r²SCAN+rVV10 single point with band energies (10 atoms, 25 k-points, bands at 13 k-points): 20 s on 4 vCPUs (AMD EPYC).", "r²SCAN+rVV10+SOC single point with band energies, 2 runs (10 atoms, 15 k-points): 45 s (bands at 10 k-points) and 11 min (with a search for the band edges over many further k-points) on 16 vCPUs (Intel Xeon).", "Together these used 3.7 vCPU-hours."]}}